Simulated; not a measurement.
{"formula": "MoRu6Al5", "space_group": "Cmmm", "property": "electric field gradients and quadrupole couplings", "method": {"name": "r²SCAN", "program": "dft", "known_error": "In our tests on 74 crystals, 83 quadrupole couplings of various elements lay typically 10% from the measured ones, and within 25% four times in five, though small ones can be far off."}, "notes": ["The gradients are for atoms at rest. Vzz is the tensor's principal value of largest size. A coupling is the size of eQVzz/h, for the isotope's tabulated quadrupole moment Q (Stone, IAEA, INDC(NDS)-0833, 2021). A site's number counts its element's sites in the structure's order."], "caution": "Some of these results are doubtful; see the notes after them.", "structure": {"cell": {"a": 4.249, "b": 12.706, "c": 6.012}, "sites": [["Mo", "2a", 0, 0, 0], ["Ru", "4l", 0, 0.5, 0.2518], ["Ru", "8n", 0, 0.1665, 0.2513], ["Al", "2d", 0, 0, 0.5], ["Al", "4i", 0, 0.3322, 0], ["Al", "4j", 0, 0.3341, 0.5]], "relaxed_in": "r²SCAN", "starting_structure": "a guess, made by putting other elements into a known structure and scaling its cell"}, "values": {"sites": {"Mo": {"Vzz_1e21_V_per_m2": -0.59, "asymmetry": 0.07, "isotope": "95Mo", "quadrupole_coupling_size_MHz": 0.312, "highest_NQR_line_MHz": 0.093}, "Ru1": {"Vzz_1e21_V_per_m2": 2.19, "asymmetry": 0.94, "isotope": "101Ru", "quadrupole_coupling_size_MHz": 24.4, "highest_NQR_line_MHz": 6.51}, "Ru2": {"Vzz_1e21_V_per_m2": 2.0, "asymmetry": 0.63, "isotope": "101Ru", "quadrupole_coupling_size_MHz": 22.2, "highest_NQR_line_MHz": 6.25}, "Al1": {"Vzz_1e21_V_per_m2": 0.29, "asymmetry": 0.94, "Vzz_axis": "along a", "isotope": "27Al", "quadrupole_coupling_size_MHz": 1.02, "highest_NQR_line_MHz": 0.273}, "Al2": {"Vzz_1e21_V_per_m2": 0.07, "asymmetry": 0.05, "Vzz_axis": "along c", "isotope": "27Al", "quadrupole_coupling_size_MHz": 0.255, "highest_NQR_line_MHz": 0.077}, "Al3": {"Vzz_1e21_V_per_m2": 0.04}}}, "ground_state": {"method": "r²SCAN", "program": "dft", "energy_above_hull_meV_per_atom": 0, "magnetic_order": "none"}, "notes_on_the_results": {"notes": ["At Al2, a coarser mesh of k-points changes the gradient by 9%.", "At Al3, a coarser mesh of k-points changes the gradient by 14%.", "By Löwdin's projections, Al1's p orbital along the axis of Vzz holds 0.72 electrons, and the two across it 0.75 each on average; Al2's p orbital along the axis of Vzz holds 0.72 electrons, and the two across it 0.74 each on average; Al3's p orbital along the axis of Vzz holds 0.72 electrons, and the two across it 0.73 each on average. These counts move charge from anions to cations, so they compare only between sites with like neighbours, and to about 0.03 electron. In our tests an imbalance of under 0.2 electron followed the gradient poorly.", "At Mo, Ru1 and Ru2, a coarser mesh of k-points may change the gradient by up to a quarter, or by 0.04 × 10²¹ V/m² where it is small.", "At Al3 the asymmetry comes out as 0.72, with Vzz along c, and 27Al's coupling and highest NQR line as 0.135 and 0.037 MHz. Only Vzz is given as a value, and it shows only that the gradient is near zero, since in a metal so small a one may be mostly the k-mesh's noise.", "Where the asymmetry is near 1, Vzz's sign and axis say little."]}, "run_times": {"this_property": ["r²SCAN single point with electric field gradients (12 atoms, 1,152 k-points): 6 s on 16 vCPUs (AMD EPYC).", "r²SCAN single point with electric field gradients (12 atoms, 540 k-points): 22 s on 4 vCPUs (AMD EPYC).", "r²SCAN single point (12 atoms, 540 k-points): 26 s on 4 vCPUs (AMD EPYC).", "Together these used 4.8 vCPU-minutes."]}}